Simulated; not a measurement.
{"formula": "ZrPd5Sn", "space_group": "P4/mmm", "property": "band gap", "method": {"name": "HSE06, without phonons or spin–orbit coupling", "program": "dft", "known_error": "In our tests HSE06 closed several narrow gaps, of up to 0.3 eV, and an optical one of 0.75 eV. A zero can also be false where the real crystal has a lower symmetry."}, "structure": {"cell": {"a": 4.049, "c": 7.403}, "sites": [["Zr", "1a", 0, 0, 0], ["Pd", "1c", 0.5, 0.5, 0], ["Pd", "4i", 0, 0.5, 0.2623], ["Sn", "1d", 0.5, 0.5, 0.5]], "relaxed_in": "r²SCAN", "starting_structure": "a calculated one from the Alexandria database"}, "values": {"band_gap_eV": 0.0, "band_gap_with_spin_orbit_eV": null}, "ground_state": {"method": "r²SCAN", "program": "dft", "energy_above_hull_meV_per_atom": 30, "band_gap_eV": 0.0, "band_gap_with_spin_orbit_eV": 0.0, "magnetic_order": "none"}, "notes_on_the_results": {"notes": ["HSE06 with spin–orbit coupling wasn't run, since so plain a metal would have no gap with it either."]}, "run_times": {"this_property": ["HSE06 single point with band energies (7 atoms, 128 k-points, bands at 2 k-points): 17 s on 16 vCPUs (AMD EPYC)."]}}